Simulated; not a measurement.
{"formula": "Na4Y3USe8", "space_group": "R-3m", "property": "band gap", "method": {"name": "HSE06, without phonons or spin–orbit coupling", "program": "dft", "known_error": "We have no test on such magnets, and in our tests on four magnetic dioxides of actinides HSE06 missed the measured gap by 0.3 eV on average."}, "notes": ["Spin–orbit coupling, which is left out, splits a partly filled f shell, and may change this gap markedly.", "The remaining notes are on the crystal's structure and ground state.", "A partly filled 5f shell has several states in r²SCAN, and a calculation can end in one that is up to 0.1 eV per atom above the lowest, with another gap and another ranking of the magnetic orders.", "The ground state's moments on uranium are the spins alone, without the orbital moments that spin–orbit coupling brings. The real moments on uranium, and their order, may be quite different, or they may vanish.", "r²SCAN puts the filled 5f levels of uranium too high and the empty ones too low, so the real gap may be much wider than r²SCAN's.", "r²SCAN+rVV10 can choose the wrong magnetic order, or give one to a crystal that really has none."], "caution": "The crystal's structure or ground state is in some doubt; see the notes after the results.", "values": {"band_gap_eV": 1.1, "gap_type": null, "least_direct_gap_eV": null, "band_gap_with_spin_orbit_eV": null}, "structure": {"cell": {"a": 8.294, "c": 20.604}, "sites": [["Na", "3a", 0, 0, 0], ["Na", "9e", 0.5, 0, 0], ["Y", "9d", 0.5, 0, 0.5], ["U", "3b", 0, 0, 0.5], ["Se", "6c", 0, 0, 0.2442], ["Se", "18h", 0.1636, 0.8364, 0.0881]], "relaxed_in": "r²SCAN+rVV10", "starting_structure": "a calculated one from the Alexandria database"}, "ground_state": {"method": "r²SCAN+rVV10", "program": "dft", "energy_above_hull_meV_per_atom": 6, "band_gap_eV": 0.29, "band_gap_with_spin_orbit_eV": 0.21, "magnetic_order": "antiferromagnetic"}, "notes_on_the_results": {"notes": ["Whether the gap is direct is left open, since the calculated cell, of 32 atoms, is nearly 8 copies of a smaller one, whose bands it folds together.", "HSE06 with spin–orbit coupling isn't set up here for magnets. The change that the coupling makes in r²SCAN+rVV10 would leave a gap of 1.02 eV, but what it does to this partly filled shell there needn't hold in HSE06.", "The remaining notes are on the crystal's structure and ground state.", "The ground state's band edges weren't searched for again with spin–orbit coupling, so its gap with that may be too wide."]}, "run_times": {"this_property": ["HSE06 single point with band energies, 2 runs (32 atoms, 8 k-points, bands at 5 k-points, spin-polarised): 26 to 43 min each on 32 vCPUs (Intel Xeon).", "PBEsol+U single point, with its SCF unconverged, 2 runs (32 atoms, 4 k-points, spin-polarised): 5.7 to 10 min each on 4 vCPUs (Intel Xeon).", "PBEsol+U single point (32 atoms, 4 k-points, spin-polarised): 5.5 min on 16 vCPUs (Intel Xeon).", "PBEsol+U single point (32 atoms, 4 k-points, spin-polarised): 42 s on 4 vCPUs (Intel Xeon).", "PBEsol+U search for the lowest filling of the orbitals (32 atoms, 4 k-points, spin-polarised, light settings): 8.5 min on 4 vCPUs (Intel Xeon).", "Together these used 40 vCPU-hours."]}}